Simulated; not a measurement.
{"formula": "TiO2", "space_group": "I4_1/amd", "property": "point defect", "of": {"defect": "Ga on Ti's site"}, "method": {"name": "HSE06 supercell at one k-point, with the atoms relaxed from where r²SCAN left them after a search in PBEsol, and corrected for its size, with r²SCAN's changes of energy in a larger supercell of 144 atoms", "program": "VASP 6.6.1, with our DFT code for the band gap and the permittivities, and pydefect 0.10.1 for the correction", "known_error": "Only two deep acceptors' levels were checked, which were 0.06 and 0.13 eV deeper than measured; those tests had no larger supercell and no relaxation in the hybrid."}, "notes": ["Charges from +3 to −1 were calculated, in a supercell of 72 atoms whose images lie 9.6 Å apart. There, at one mean-value k-point, away from Γ, VASP relaxed 17 defect structures with PBEsol, and then, with r²SCAN, the best at each charge that the defect held. A relaxation stops, often at its first step in the second functional, once it is predicted to gain under 4 meV more in the first or 8 meV in the second, and that gain is counted. One that runs out of steps may have up to 50 meV left. The size correction (after Kumagai and Oba) uses a static permittivity of 27 to 57 by axis.", "This Ga has no valence electron left to give once the defect's charge is −1, so at +3 the further holes are on the host's atoms, some of which may have formed a new bond. Only the nearest neighbours are listed, so longer bonds may be left out.", "In such a compound of Ti, HSE06's gap may be too wide as well as too narrow, and the levels' depths err with it.", "The remaining notes are on the crystal's structure and ground state.", "The gap in r²SCAN is typically 20 to 30% too narrow, by our tests."], "caution": "Some of these results are doubtful; see the notes after them.", "structure": {"origin_choice": 2, "cell": {"a": 3.778, "c": 9.583}, "sites": [["Ti", "4a", 0, 0.75, 0.125], ["O", "8e", 0, 0.25, 0.0823]], "relaxed_in": "r²SCAN", "starting_structure": "a measured one from the Crystallography Open Database"}, "values": {"host_band_gap_eV": 3.68, "stable_charges": null, "transition_levels": [{"charges": "+3/+2", "above_valence_band_eV": 0.78, "below_conduction_band_eV": 2.89}, {"charges": "+2/-1", "above_valence_band_eV": null, "below_conduction_band_eV": null}]}, "ground_state": {"method": "r²SCAN", "program": "our DFT code", "energy_above_hull_meV_per_atom": 0, "magnetic_order": "none"}, "notes_on_the_results": {"notes": ["VASP then relaxed the perfect cell and six of the defect's structures in HSE06, on the same lattice. The perfect cell's atoms moved by up to 0.01 Å, which gained 0.04 eV, and the defect's structures were given the same moves beforehand. The valence-band top is the perfect cell's highest level, moved by r²SCAN's step from its k-point to the true top. The gap of 3.68 eV is HSE06's by our DFT code on r²SCAN's structure, plus the 0.04 eV by which relaxing widened it at the cell's k-point.", "The study in r²SCAN has these doubts. The closed shell at a charge of +1 came out unstable beside a stable open one, from whose structure it wasn't started. So a lower form or spin of it may have been missed, and its energy and levels aren't settled. The hybrid started only from its structures, so a level beside a charge of +1 isn't settled here either.", "With r²SCAN, VASP also relaxed the states that are stable or nearly so in a larger supercell, of 144 atoms whose images lie 12.2 Å apart, and corrected them likewise. That changed their energies by +0.04 eV at +3, +0.09 eV at +2, 0.00 eV at +1, 0.00 eV at 0 and +0.01 eV at −1. HSE06 wasn't run in that cell, and its energies at those charges are given the same changes.", "As the Fermi level rises through the gap, the defect's charge seems to go from +3 to +2, then −1. (+3/+2) lies 0.78 eV above the valence-band top and 2.89 eV below the conduction-band bottom. (+2/−1) isn't settled, and came out 1.14 eV above the valence-band top and 2.53 eV below the conduction-band bottom. It takes more than one electron at once (negative U), and there the charge +1 lies 0.18 eV higher and 0 lies 0.37 eV higher.", "Counting from the valence-band top, the study from r²SCAN's energies, in HSE06's gap of 3.64 eV on r²SCAN's structure, has (+3/+2) at 0.68 eV; (+2/−1) at 0.88 eV. Not all of that study's levels are settled.", "At a charge of −1, it has 6 O at 1.96 to 2.01 Å, where Ti had 6 O at 1.93 to 1.98 Å. At a charge of +2, with one unpaired electron and 91% of the atoms' spin on two O, it has 5 O at 1.80 to 1.99 Å, where Ti had 6 O at 1.93 to 1.98 Å, and lies 0.6 Å off the site, and one O atom has moved 1.4 Å off its site. At a charge of +3, it has 5 O at 1.83 to 2.19 Å, where Ti had 6 O at 1.93 to 1.98 Å, and lies 0.3 Å off the site, and one O atom has moved 1.3 Å off its site.", "The defect's own relaxation in HSE06 gained 0.12 eV at +3, 0.04 eV at +2, 0.03 eV at +1, 0.05 eV at 0 and 0.01 eV at −1.", "The following capture's numbers are only for information, and aren't settled, since one of its two states isn't counted as stable. At a charge of 0 the defect can capture an electron from the conduction-band bottom, which frees 2.90 eV. The atoms then move, by 2.4 amu^½ Å in mass-weighted distance, and give 1.35 eV to phonons, so the emission peaks at 1.55 eV. Of that relaxation, 0.29 eV is the correction for the cell's size, mostly for the ions' polarisation beyond it. The motion and its forces are only those within the cell. By the forces that set off that motion, the phonons' mean energy is 59 meV, and so the Huang–Rhys factor is 23. That makes the band 0.66 eV wide at half its height in the cold, and 0.74 eV at 300 K. The two states' parabolas cross 0.45 eV up, which is the classical barrier to capture without light. Any error in HSE06's gap passes into these energies. This capture is at the level (0/−1), 0.77 eV above the valence-band top and 2.90 eV below the conduction-band bottom. That isn't among the levels above, since the state at a charge of 0 misses being stable by 0.37 eV where it comes nearest. In that state, with one unpaired electron and 73% of the atoms' spin on one O, it has 6 O at 1.95 to 2.11 Å, where Ti had 6 O at 1.93 to 1.98 Å."]}, "run_times": {"this_property": ["Our DFT code, r²SCAN single point (6 atoms, 147 k-points): 3 s on 4 vCPUs (AMD EPYC).", "Our DFT code, HSE06 single point with band energies (6 atoms, 147 k-points, bands at 5 k-points): 23 s on 16 vCPUs (AMD EPYC).", "Our DFT code, r²SCAN single point with band energies (6 atoms, 243 k-points, bands at 4 k-points): 7 s on 4 vCPUs (AMD EPYC).", "Our DFT code, r²SCAN DFPT Γ-point phonons, permittivity and Born charges with their ground state (6 atoms, 200 k-points, further k-points of its own for the field's response): 23 s on 4 vCPUs (Intel Xeon).", "pydefect, finite-size charge corrections, 36 runs: 2 to 4 s each on 4 vCPUs, summing to 88 s.", "Its runs, timed or not, include those on the perfect crystal, and the semilocal search for the defect's structures."]}}